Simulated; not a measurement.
{"formula": "ZnIn2S4", "space_group": "I-42m", "property": "relaxed structure and formation energy", "method": {"name": "r²SCAN", "program": "dft", "known_error": "On compounds other than oxides and halides in our tests, it missed measured formation enthalpies by 0.06 eV per atom and volumes by 1.6% on average. Its competing phases and elements may have used any of our builds. Put on one zero, their energies agreed within 0.13 meV per atom in nine of ten, but about one magnetic run in fifty ended in another state."}, "notes": ["A learned potential took the relaxation's first steps, and DFT finished it. No distortion of lower symmetry was looked for, except any that an order of spins or orbitals brings, so the crystal may be unstable against one.", "The hull is built from a list of measured and predicted phases of these elements, in the same method. Most of those were relaxed by a learned potential and then loosely by DFT, which in a few left the potential's cell as it was.", "The formation energy is relative to hcp Zn, tetragonal In and orthorhombic S₈.", "The gap in r²SCAN is typically 20 to 30% too narrow, by our tests."], "structure": {"cell": {"a": 5.593, "c": 10.892}, "sites": [["Zn", "2a", 0, 0, 0], ["In", "4d", 0, 0.5, 0.25], ["S", "8i", 0.2479, 0.2479, 0.3873]], "relaxed_in": "r²SCAN", "before_relaxation": {"source": "a calculated one from the Open Quantum Materials Database", "space_group": "I-42m", "cell": {"a": 5.622, "c": 10.99}, "sites": [["Zn", "2a", 0, 0, 0], ["In", "4d", 0, 0.5, 0.25], ["S", "8i", 0.2468, 0.2468, 0.3876]]}}, "values": {"formation_energy_eV_per_atom": -0.818, "energy_above_hull_meV_per_atom": 11, "cohesive_energy_eV_per_atom": 3.4, "band_gap_eV": 1.95, "gap_is_direct": true, "least_direct_gap_eV": 1.95, "density_g_per_cm3": 4.13, "volume_Å3_per_atom": 24.34, "magnetic_order": "none", "dimensions_of_bonding": 3, "is_polar": false, "nearest_neighbours_Å": {"Zn–S": 2.34, "In–S": 2.48}, "neighbours": {"Zn": "4 S at 2.34 Å [ZnS₄ tetrahedron, angles 106 to 117°]", "In": "4 S at 2.48 Å [InS₄ tetrahedron]", "S": "1 Zn at 2.34 Å and 2 In at 2.48 Å"}, "shortest_distances_of_other_pairs_Å": {"Zn–In": 3.9, "In–In": 3.95}, "lowest_mixture_of_other_formulas": [{"formula": "In2S3", "space_group": "I4_1/amd", "share_of_atoms": 0.714, "formation_energy_eV_per_atom": -0.767, "structure_is_from": "the Materials Project"}, {"formula": "ZnS", "space_group": "F-43m", "share_of_atoms": 0.286, "formation_energy_eV_per_atom": -0.982, "structure_is_from": "the Materials Project"}], "energy_above_that_mixture_meV_per_atom": 11}, "measured": ["Measured on ZnIn2S4 (phase not stated): band gap 2.6 eV (single crystal, photoelectric measurements).", "Measured on ZnIn2S4 (hexagonal, P63mc): band gap 2.4 eV (powder, UV-vis diffuse reflectance).", "Measured on ZnIn2S4 (hexagonal, P63mc): band gap 2.5 eV (powder, 300 K, UV-Vis diffuse reflectance).", "Measured on ZnIn2S4 (phase not stated): band gap 2.59 eV.", "Measured on ZnIn2S4 ((III)a layered polytype, R3m): density 4.38 g/cm³.", "Measured on ZnIn2S4 (layered hexagonal): density 4.38 g/cm³.", "Measured on ZnIn2S4 (R3m): volume 22.65 Å³/atom (diffraction).", "Measured on ZnIn2S4 (R3m): volume 22.90 Å³/atom (diffraction)."], "notes_on_the_results": {"notes": ["Through its 4 S, Zn shares corners with 8 In. Through its 4 S, In shares corners with 4 Zn and 4 In (In–S–In 106°).", "Another structure of this formula, one from the Materials Project in space group Fd-3m, lies 11 meV per atom below the crystal. That structure has a formation energy of −0.828 eV per atom and 21.5 Å³ per atom, and is listed with 14 atoms in its primitive cell. On its own mesh of k-points, that structure's gap is 1.9 eV in r²SCAN. The Materials Project or the COD lists a sample in that space group.", "No moments survive from a start with parallel spins.", "The band gap is direct, at Γ."]}, "run_times": {"relaxation_and_ground_state": ["The learned potential PET-MAD, first guess at the structure, which DFT may not use (7 atoms): 14 s on 4 vCPUs (AMD EPYC).", "r²SCAN single point, 2 runs (7 atoms): 11 s (245 k-points) and 12 s (75 k-points, spin-polarised) on 4 vCPUs (Intel Xeon).", "r²SCAN relaxation (7 atoms, 75 k-points, 3 steps): 14 s on 4 vCPUs (Intel Xeon).", "r²SCAN single point with band energies, 2 runs (7 atoms, 75 k-points): 7 s (bands at 3 k-points) and 15 s (bands at 38 k-points) on 4 vCPUs (Intel Xeon).", "Together these used 4.9 vCPU-minutes."]}}